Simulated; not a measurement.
{"formula": "Mg4In2N", "space_group": "I4_1/amd", "property": "shifts of the vibrations at Γ with pressure", "method": {"name": "harmonic modes at Γ, from force constants by perturbation theory in r²SCAN, in cells with 2% less and more volume, with the shape and atoms relaxed", "program": "The DFT code, with our own scripts for the modes and their slopes", "known_error": "In our only test on a metal, Sb, the slope was nearly twice the measured one, while in 14 insulators without moments, half of 62 measured slopes, all under 10 cm⁻¹ per GPa, were met within 0.4."}, "notes": ["A Grüneisen parameter is −d ln ν/d ln V, and a slope is that times the frequency over the bulk modulus, both at zero pressure and 0 K.", "In our tests, two codes' Grüneisen parameters differed by up to 0.15 for lines above 170 cm⁻¹, and mostly by up to 0.4 for those from 90 to 150, and none under 90 was compared. For a line near 90 cm⁻¹ that pressure softens fast, they were −5.9 and −4.4.", "In our tests on 20 non-magnetic metals in r²SCAN, 1.5 times the k-points along each axis changed the highest line's Grüneisen parameter by 3% or less in 18, and by 10 and 14% in the other two.", "The k-points can move a metal's low modes far: in our tests a denser mesh raised one by half in one metal, and made a large imaginary one real in another."], "caution": "Some of these results are doubtful; see the notes after them.", "structure": {"origin_choice": 2, "cell": {"a": 4.393, "c": 26.34}, "sites": [["Mg", "8e", 0, 0.25, 0.1231], ["Mg", "8e", 0, 0.25, 0.7945], ["In", "8e", 0, 0.25, 0.2875], ["N", "4a", 0, 0.75, 0.125]], "relaxed_in": "r²SCAN", "starting_structure": "a calculated one, made by putting other elements into a structure from the Materials Project or the Crystallography Open Database and relaxing it with the learned potential PET-OMat"}, "values": {"highest_mode_slope_cm-1_per_GPa": 7.7, "highest_mode_gruneisen_parameter": 0.97, "least_gruneisen_parameter_of_modes_from_50_cm-1": 0.83, "modes": [{"frequency_cm-1": 69, "symmetry": "Eu", "allowed_in": "infrared", "gruneisen_parameter": 1.2, "slope_cm-1_per_GPa": 1.3, "kinetic_energy_and_motion": "In 93%"}, {"frequency_cm-1": 83, "symmetry": "Eg", "allowed_in": "Raman", "gruneisen_parameter": 1.8, "slope_cm-1_per_GPa": 2.3, "kinetic_energy_and_motion": "In 69%, Mg 28%"}, {"frequency_cm-1": 88, "symmetry": "B2u", "allowed_in": "neither Raman nor infrared", "gruneisen_parameter": 1.6, "slope_cm-1_per_GPa": 2.2, "kinetic_energy_and_motion": "In 99%"}, {"frequency_cm-1": 112, "symmetry": "Eg", "allowed_in": "Raman", "gruneisen_parameter": 1.7, "slope_cm-1_per_GPa": 2.9, "kinetic_energy_and_motion": "In 66%, Mg 31%"}, {"frequency_cm-1": 119, "symmetry": "B1g", "allowed_in": "Raman", "gruneisen_parameter": 1.9, "slope_cm-1_per_GPa": 3.5, "kinetic_energy_and_motion": "In 54%, Mg 41%"}, {"frequency_cm-1": 134, "symmetry": "Eu", "allowed_in": "infrared", "gruneisen_parameter": 1.9, "slope_cm-1_per_GPa": 4.0, "kinetic_energy_and_motion": "Mg 69%, In 26%"}, {"frequency_cm-1": 136, "symmetry": "A1g", "allowed_in": "Raman", "gruneisen_parameter": 1.4, "slope_cm-1_per_GPa": 3.0, "kinetic_energy_and_motion": "In 99%"}, {"frequency_cm-1": 143, "symmetry": "A2u", "allowed_in": "infrared", "gruneisen_parameter": 1.9, "slope_cm-1_per_GPa": 4.2, "kinetic_energy_and_motion": "Mg 62%, In 32%"}, {"frequency_cm-1": 145, "symmetry": "B1g", "allowed_in": "Raman", "gruneisen_parameter": 1.9, "slope_cm-1_per_GPa": 4.2, "kinetic_energy_and_motion": "Mg 50%, In 45%"}, {"frequency_cm-1": 148, "symmetry": "Eg", "allowed_in": "Raman", "gruneisen_parameter": 1.6, "slope_cm-1_per_GPa": 3.5, "kinetic_energy_and_motion": "In 56%, Mg 41%"}, {"frequency_cm-1": 181, "symmetry": "Eu", "allowed_in": "infrared", "gruneisen_parameter": 1.41, "slope_cm-1_per_GPa": 3.9, "kinetic_energy_and_motion": "Mg 96%"}, {"frequency_cm-1": 186, "symmetry": "B2u", "allowed_in": "neither Raman nor infrared", "gruneisen_parameter": 1.3, "slope_cm-1_per_GPa": 3.7, "kinetic_energy_and_motion": "Mg 100%"}, {"frequency_cm-1": 189, "symmetry": "A1g", "allowed_in": "Raman", "gruneisen_parameter": 1.27, "slope_cm-1_per_GPa": 3.6, "kinetic_energy_and_motion": "Mg 100%"}, {"frequency_cm-1": 197, "symmetry": "Eg", "allowed_in": "Raman", "gruneisen_parameter": 1.61, "slope_cm-1_per_GPa": 4.8, "kinetic_energy_and_motion": "Mg 97%"}, {"frequency_cm-1": 215, "symmetry": "Eu", "allowed_in": "infrared", "gruneisen_parameter": 1.57, "slope_cm-1_per_GPa": 5.1, "kinetic_energy_and_motion": "Mg 89%"}, {"frequency_cm-1": 218, "symmetry": "Eg", "allowed_in": "Raman", "gruneisen_parameter": 1.66, "slope_cm-1_per_GPa": 5.5, "kinetic_energy_and_motion": "Mg 93%"}, {"frequency_cm-1": 259, "symmetry": "A2u", "allowed_in": "infrared", "gruneisen_parameter": 0.98, "slope_cm-1_per_GPa": 3.9, "kinetic_energy_and_motion": "Mg 93%"}, {"frequency_cm-1": 278, "symmetry": "B2u", "allowed_in": "neither Raman nor infrared", "gruneisen_parameter": 1.18, "slope_cm-1_per_GPa": 5.0, "kinetic_energy_and_motion": "Mg 99%"}, {"frequency_cm-1": 280, "symmetry": "Eu", "allowed_in": "infrared", "gruneisen_parameter": 0.86, "slope_cm-1_per_GPa": 3.7, "kinetic_energy_and_motion": "Mg 81%, N 19%"}, {"frequency_cm-1": 289, "symmetry": "B1g", "allowed_in": "Raman", "gruneisen_parameter": 1.14, "slope_cm-1_per_GPa": 5.0, "kinetic_energy_and_motion": "Mg 93%"}, {"frequency_cm-1": 291, "symmetry": "Eg", "allowed_in": "Raman", "gruneisen_parameter": 0.83, "slope_cm-1_per_GPa": 3.7, "kinetic_energy_and_motion": "Mg 84%, N 16%"}, {"frequency_cm-1": 310, "symmetry": "A1g", "allowed_in": "Raman", "gruneisen_parameter": 1.43, "slope_cm-1_per_GPa": 6.7, "kinetic_energy_and_motion": "Mg 100%"}, {"frequency_cm-1": 411, "symmetry": "Eu", "allowed_in": "infrared", "gruneisen_parameter": 2.34, "slope_cm-1_per_GPa": 14.6, "kinetic_energy_and_motion": "N 69%, Mg 30%; stretches Mg–N"}, {"frequency_cm-1": 417, "symmetry": "Eg", "allowed_in": "Raman", "gruneisen_parameter": 2.24, "slope_cm-1_per_GPa": 14.2, "kinetic_energy_and_motion": "N 74%, Mg 26%; stretches Mg–N"}, {"frequency_cm-1": 494, "symmetry": "A2u", "allowed_in": "infrared", "gruneisen_parameter": 1.03, "slope_cm-1_per_GPa": 7.7, "kinetic_energy_and_motion": "N 83%, Mg 17%; stretches Mg–N"}, {"frequency_cm-1": 523, "symmetry": "B1g", "allowed_in": "Raman", "gruneisen_parameter": 0.97, "slope_cm-1_per_GPa": 7.7, "kinetic_energy_and_motion": "N 84%, Mg 16%; stretches Mg–N"}], "bulk_modulus_GPa": 66, "percent_change_of_axes_for_1_percent_of_volume": {"a": 0.32, "c": 0.36}}, "ground_state": {"method": "r²SCAN", "program": "dft", "energy_above_hull_meV_per_atom": 14, "magnetic_order": "none"}, "notes_on_the_results": {"notes": ["If it's really a metal, free electrons largely hide the infrared lines.", "A separate calculation of its harmonic spectrum, by frozen waves, found no imaginary mode at its own wavevectors."]}, "run_times": {"this_property": ["r²SCAN relaxation in a fixed cell, 7 runs (14 atoms, 400 k-points): from 12 s (2 steps) to 43 s (4 steps) on 16 vCPUs (Intel Xeon), summing to 2.2 min.", "r²SCAN DFPT Γ-point phonons with their ground state, 3 runs (14 atoms, 400 k-points): 43 to 50 min each on 16 vCPUs (Intel Xeon), summing to 2.3 h.", "Together these used 38 vCPU-hours."]}}